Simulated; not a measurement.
{"formula": "CoIrPt14", "space_group": "Amm2", "property": "relaxed structure and formation energy", "method": {"name": "r²SCAN", "program": "dft", "known_error": "On magnetic metals in our tests, it missed measured formation enthalpies by 0.08 eV per atom and volumes by 2% on average. Its competing phases and elements may have used any of our builds. Put on one zero, their energies agreed within 0.13 meV per atom in nine of ten, but about one magnetic run in fifty ended in another state."}, "notes": ["A learned potential took the relaxation's first steps, and DFT finished it. No distortion of lower symmetry was looked for, except any that an order of spins or orbitals brings, so the crystal may be unstable against one.", "The values with spin–orbit coupling rest on a further run, with no atom moved and the spins started along c. All the others leave it out.", "The hull is built from a list of measured and predicted phases of these elements, in the same method. Most of those were relaxed by a learned potential and then loosely by DFT, which in a few left the potential's cell as it was.", "In our tests the cohesive energies of 22 transition metals missed by 0.4 eV per atom on average, and a compound carries its elements' errors in proportion.", "The states at the Fermi level are averaged over about 0.1 eV.", "A label such as Pt1 counts that element's sites, in the structure's order.", "The formation energy is relative to ferromagnetic fcc Co (lower in r²SCAN than its usual form), fcc Ir and fcc Pt.", "Our list of phases has no other structure of this formula, so none was compared.", "r²SCAN puts the magnetic metals Cr, Fe and Co too low in energy beside many of their compounds, so one that has been made can seem unstable, most of all where that element is among its competing phases. In our tests, the formation energies of CoSb, Co₂P, Zr₂Co, HfCo₂, FeGe, FeSi and Cr₃Si lay about 0.1 to 0.2 eV per atom above measured ones, but those of Pt's alloys with Cr or Fe (CrPt₃, FePt, FePt₃ and Fe₃Pt) lay about as far below.", "r²SCAN can give a metal moments that are too large, or that the real one lacks, and can choose the wrong order."], "structure": {"cell": {"a": 9.157, "b": 5.51, "c": 9.574}, "sites": [["Co", "2a", 0, 0, 0], ["Ir", "2a", 0, 0, 0.4952], ["Pt", "2b", 0.5, 0, 0.1622], ["Pt", "2b", 0.5, 0, 0.6636], ["Pt", "4c", 0.2468, 0, 0.8299], ["Pt", "4c", 0.2475, 0, 0.3299], ["Pt", "4d", 0, 0.2507, 0.2489], ["Pt", "4e", 0.5, 0.2502, 0.9134], ["Pt", "8f", 0.2415, 0.2486, 0.0776]], "relaxed_in": "r²SCAN", "before_relaxation": {"source": "a calculated one from the Alexandria database", "space_group": "Amm2", "cell": {"a": 9.203, "b": 5.571, "c": 9.625}, "sites": [["Co", "2a", 0, 0, 0], ["Ir", "2a", 0, 0, 0.4997], ["Pt", "2b", 0.5, 0, 0.1656], ["Pt", "2b", 0.5, 0, 0.6654], ["Pt", "4c", 0.246, 0, 0.8346], ["Pt", "4c", 0.248, 0, 0.334], ["Pt", "4d", 0, 0.2499, 0.2524], ["Pt", "4e", 0.5, 0.2495, 0.9162], ["Pt", "8f", 0.2414, 0.2485, 0.0817]]}}, "values": {"formation_energy_eV_per_atom": 0.019, "energy_above_hull_meV_per_atom": 63, "cohesive_energy_eV_per_atom": 5.69, "band_gap_eV": 0.0, "states_at_fermi_level_per_eV_per_atom": 1.39, "unenhanced_sommerfeld_coefficient_mJ_per_K2_per_mol_of_atoms": 3.28, "density_g_per_cm3": 20.5, "volume_Å3_per_atom": 15.1, "magnetic_order": "ferromagnetic", "kind_of_order_is_decided_in_this_method": true, "net_moment_μB_per_formula_unit": 6.87, "formation_energy_with_spin_orbit_eV_per_atom": 0.022, "band_gap_with_spin_orbit_eV": 0.0, "states_at_fermi_level_with_spin_orbit_per_eV_per_atom": 1.36, "dimensions_of_bonding": 3, "is_polar": true, "nearest_neighbours_Å": {"Co–Pt": 2.71, "Ir–Pt": 2.73, "Pt–Pt": 2.74}, "neighbours": {"Co": "10 Pt at 2.71 to 2.79 Å and 2 Ir at 2.76 Å [anticuboctahedron]", "Ir": "10 Pt (6 at 2.73, 2 at 2.76 and 2 at 2.79 Å) and 2 Co at 2.76 Å [anticuboctahedron]", "Pt1, Pt2 and Pt6": "12 Pt at 2.75 to 2.86 Å [anticuboctahedron]", "Pt3": "11 Pt at 2.74 to 2.81 Å and 1 Co at 2.79 Å [cuboctahedron]", "Pt4": "11 Pt at 2.75 to 2.81 Å and 1 Ir at 2.76 Å [cuboctahedron]", "Pt5": "2 Ir at 2.73 and 2.79 Å, 8 Pt (3 at 2.75, 3 at 2.76 and 2 at 2.77 Å) and 2 Co at 2.75 and 2.77 Å [anticuboctahedron]", "Pt7": "1 Co at 2.71 Å, 1 Ir at 2.73 Å and 10 Pt at 2.74 to 2.86 Å [cuboctahedron]"}, "lowest_mixture_of_other_formulas": [{"formula": "CoPt8", "space_group": "I4/mmm", "share_of_atoms": 0.562, "formation_energy_eV_per_atom": -0.078, "structure_is_from": "OQMD"}, {"formula": "Pt", "share_of_atoms": 0.375}, {"formula": "Ir", "share_of_atoms": 0.062}], "energy_above_that_mixture_meV_per_atom": 63}, "run_times": {"relaxation_and_ground_state": ["The learned potential PET-OMat, first guess at the structure, which DFT may not use (16 atoms): 14 s on 4 vCPUs (Intel Xeon).", "r²SCAN single point, 2 runs (16 atoms): 48 s (48 k-points, spin-polarised) and 59 s (128 k-points, light settings) on 4 vCPUs (Intel Xeon).", "r²SCAN single point, 13 runs (spin-polarised): from 17 s (16 atoms, 192 k-points, light settings) to 4.2 min (32 atoms, 504 k-points) on 16 vCPUs, summing to 27 min.", "r²SCAN relaxation, 3 runs (spin-polarised, 5 steps): from 52 s (16 atoms, 180 k-points) to 4.5 min (32 atoms, 90 k-points) on 16 vCPUs (Intel Xeon), summing to 7.7 min.", "r²SCAN single point with band energies (16 atoms, 1,008 k-points, bands at 154 k-points, spin-polarised): 5.2 min on 16 vCPUs (Intel Xeon).", "r²SCAN single point with density of states (16 atoms, 108 k-points, 864-point k-mesh for the density of states, spin-polarised): 32 s on 16 vCPUs (AMD EPYC).", "r²SCAN+SOC single point with density of states (16 atoms, 108 k-points, 864-point k-mesh for the density of states): 3.6 min on 16 vCPUs (Intel Xeon).", "Together these used 12 vCPU-hours."]}}